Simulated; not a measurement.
{"material": "amorphous SiO₂/largely crystalline HfO₂ with an oxide layer of 75% La and 25% Lu", "family": "dipole layers between amorphous silica and largely crystalline hafnia", "design": {"dopant": "Lu", "codopant": "La", "share": 75}, "added_cations_1e14_per_cm2": {"La": 5.44, "Lu": 1.81}, "method": "Learned potentials made this structure. NEP89 quenched the two films, and PET-MAD relaxed them, and then, with every mass set to 25 u, melted the middle of the stack at 5000 K, held it at 3200 K for 4.5 ps, cooled it to 1400 K in 9 ps and then to 100 K, and relaxed it. r²SCAN at 500 eV (PAW, Γ point, dipole correction) then relaxed it for up to 12 steps, towards 0.12 eV/Å. Atoms tagged 0 stayed where the potentials put them, and those tagged 2 moved as one body. The undoped stacks' and crystalline oxides' values were calculated beforehand in the DFT code, with the same PAW files. A threshold shift is the vacuum step of a blank, which is the same stack with a layer of HfO₂, less this stack's.", "check_against_measurements": "This method missed its check: for six elements, differences between mean shifts were 0.32 V off, where 0.25 was allowed and predicting no change gives 0.44. That supports a large change's direction, and not its size. The other quantities are unchecked. No measured shift was compared for Lu.", "limits": "There is no silicon channel, gate metal or fixed charge, and the layer was put at the interface by hand. The potentials have no explicit long-range electrostatics. PET-MAD's energies favour large dipoles more than r²SCAN's do, so it probably exaggerates differences between layers. The slab's free faces can set its gap. The melt's height is fixed by an assumed volume for each oxide, which the added thickness mostly repeats.", "note": "This is one small glass. Its step scatters from glass to glass by 0.6 to 1.2 V, depending on the layer, so only the mean of many is a prediction. A state's shares are as the DFT code divides it among the atoms, and another division would give other shares.", "zero_of_the_shifts": "The blank only adds HfO₂ to HfO₂, which should shift nothing, yet its vacuum step lies 0.26 ± 0.05 V from that of the stack with no layer, for an unknown cause. So the zero of these shifts is unsure by about that much, and those from the blank were mostly more negative than the measured ones.", "threshold_shift_of_all_cells_V": {"mean": -0.518, "standard_error": 0.065, "cells": 128, "mean_from_the_stack_with_no_layer": -0.254}, "r2SCAN": {"vacuum_step_hafnia_less_silica_eV": -0.714, "slab_gap_eV": 3.992, "highest_filled_state_shares": {"Si": 0.01, "O": 0.92, "Hf": 0.03, "La": 0.04, "Lu": 0.01}, "lowest_empty_state_shares": {"Si": 0.0, "O": 0.39, "Hf": 0.6, "La": 0.0, "Lu": 0.0}, "threshold_shift_V": -0.812, "largest_force_left_eV_per_angstrom": 0.104, "dopants": {"La": {"effective_coordination_number": 5.33, "oxygen_bond_angstrom": 2.426, "share_of_its_oxygens_on_Si": 0.56, "share_of_its_oxygens_on_Hf": 0.44}, "Lu": {"effective_coordination_number": 5.86, "oxygen_bond_angstrom": 2.277, "share_of_its_oxygens_on_Si": 0.54, "share_of_its_oxygens_on_Hf": 0.54}}, "Si_O_Si_bridges": 41, "oxygens_on_one_Si": 14, "O_O_bonds": 0}, "structure_from_the_learned_potentials": {"cell_angstrom": [10.5, 10.5, 30.0], "elements": "Si Si O O Si O Si O Si Si O O O O O O Si O O Si O O Si O O O O O Si O O O O Si O O Si Si O O Si O Si Si O O Si Si O O O O O O Si O O O O O O O Si O O Si O Si Si O O Si O O O Hf Hf O Hf Hf O Hf Hf O O O O O O Hf O O O O O O O O O Hf Hf O O O Hf Hf O O O Hf O O O O Hf O Hf O O Hf Hf O Hf Hf Hf Hf O O O O O Hf O Hf O O O O O Hf O O O Hf O O O La La La La La O Lu O O Lu O La O O O O O", "tags": "10101111000111100010000110110000000110011110001110101001110001100001000111221222111212212211122122212112111212222121112212112121112222112121112211111111111111111111", "positions_angstrom": [[1.122, 2.258, 12.594], [3.743, 7.962, 6.453], [0.716, 3.144, 15.855], [6.683, 7.696, 8.348], [0.555, 4.257, 14.62], [1.288, 7.825, 9.801], [9.672, 7.752, 12.433], [2.717, 5.624, 9.503], [7.82, 4.75, 7.506], [2.595, 2.684, 7.783], [5.491, 1.182, 6.62], [5.977, 0.494, 13.59], [6.052, 6.107, 13.416], [6.775, 3.035, 14.696], [9.54, 8.78, 13.683], [7.615, 5.301, 9.025], [2.109, 6.927, 8.763], [10.08, 1.79, 8.619], [6.265, 6.781, 10.796], [6.416, 6.373, 9.233], [4.412, 10.348, 8.582], [3.906, 3.559, 8.102], [4.159, 0.345, 7.045], [1.84, 9.585, 17.107], [8.404, 6.705, 12.412], [9.396, 4.462, 7.343], [5.033, 2.815, 12.823], [4.137, 1.471, 10.715], [6.806, 7.455, 6.737], [1.114, 6.364, 7.631], [6.284, 1.548, 9.116], [2.072, 2.208, 9.219], [2.573, 7.153, 5.601], [4.028, 4.717, 9.223], [5.128, 5.672, 8.57], [0.401, 1.766, 11.201], [10.457, 8.758, 9.651], [6.64, 1.864, 7.551], [7.368, 5.939, 6.481], [2.532, 2.94, 12.156], [5.514, 9.765, 12.529], [1.282, 1.004, 13.584], [5.939, 7.126, 16.765], [9.496, 8.738, 6.808], [3.752, 9.564, 6.153], [1.523, 3.654, 7.109], [5.594, 2.081, 14.168], [0.719, 1.376, 9.678], [4.44, 4.083, 10.645], [0.493, 5.216, 5.413], [0.66, 7.202, 12.515], [6.892, 3.44, 7.274], [4.072, 9.154, 12.874], [9.544, 8.254, 8.37], [1.056, 6.641, 6.039], [9.596, 8.65, 11.009], [0.697, 10.234, 9.606], [5.778, 10.108, 10.948], [3.296, 7.754, 8.018], [2.926, 1.389, 6.892], [8.011, 1.134, 7.153], [6.636, 8.588, 12.819], [4.021, 2.834, 11.588], [10.473, 7.84, 5.856], [5.292, 7.533, 6.121], [9.605, 1.288, 7.125], [10.063, 10.273, 6.743], [5.168, 0.6, 9.826], [0.107, 3.94, 6.405], [7.954, 8.522, 6.266], [10.096, 2.412, 6.017], [6.802, 7.005, 12.32], [8.225, 3.511, 19.336], [9.01, 2.068, 17.034], [1.914, 3.98, 22.77], [8.633, 0.479, 24.152], [7.193, 1.831, 18.075], [4.632, 7.485, 22.576], [3.387, 0.481, 24.161], [6.048, 2.231, 23.051], [9.662, 5.001, 15.116], [1.702, 9.317, 19.053], [4.419, 3.964, 20.403], [9.884, 3.983, 22.565], [3.297, 2.326, 20.771], [9.883, 0.482, 22.569], [4.683, 2.234, 24.528], [5.469, 9.25, 20.835], [4.632, 0.485, 22.573], [0.8, 5.731, 23.051], [0.286, 3.376, 18.807], [0.625, 5.657, 20.816], [5.29, 1.095, 18.604], [9.882, 7.482, 22.566], [1.913, 7.483, 22.771], [7.42, 7.343, 16.102], [9.931, 2.234, 24.525], [7.491, 9.232, 24.575], [7.49, 5.727, 24.58], [1.857, 2.12, 19.369], [6.048, 9.231, 23.053], [3.18, 7.932, 19.273], [9.735, 9.646, 16.276], [2.24, 2.232, 24.587], [9.816, 7.475, 20.474], [9.545, 0.236, 20.478], [5.966, 5.663, 20.813], [2.241, 9.232, 24.586], [8.611, 8.98, 20.407], [3.385, 7.481, 24.163], [7.162, 0.481, 22.76], [4.633, 3.989, 22.576], [1.912, 0.481, 22.773], [2.982, 0.216, 19.604], [0.8, 2.231, 23.055], [5.825, 2.332, 20.998], [9.72, 4.015, 17.133], [5.948, 6.971, 18.437], [9.932, 9.228, 24.526], [8.636, 7.478, 24.152], [9.833, 4.048, 20.44], [7.489, 2.229, 24.574], [4.748, 0.696, 20.475], [4.807, 7.374, 20.332], [0.799, 9.23, 23.054], [2.054, 6.025, 18.861], [7.163, 3.981, 22.761], [0.641, 9.24, 20.933], [0.333, 2.201, 20.964], [0.363, 0.503, 18.908], [7.159, 7.479, 22.768], [3.385, 3.981, 24.162], [9.931, 5.729, 24.523], [8.636, 3.979, 24.15], [8.657, 5.883, 20.088], [2.383, 1.769, 17.421], [4.682, 5.732, 24.537], [2.093, 8.273, 14.733], [2.239, 5.732, 24.582], [7.062, 5.164, 18.988], [3.471, 5.8, 20.467], [7.841, 4.83, 17.123], [4.684, 9.234, 24.532], [6.045, 5.729, 23.059], [6.706, 0.523, 16.599], [2.79, 3.996, 18.899], [0.258, 3.47, 13.24], [4.227, 0.088, 16.822], [3.226, 3.81, 16.539], [7.761, 9.555, 15.186], [1.673, 9.326, 12.826], [0.403, 7.651, 16.143], [4.418, 1.946, 15.291], [7.283, 5.079, 14.999], [2.896, 6.16, 17.109], [4.991, 8.326, 16.202], [0.366, 0.88, 16.69], [0.39, 5.561, 17.589], [3.749, 6.83, 14.591], [5.413, 5.711, 16.067], [5.586, 3.846, 18.709], [7.991, 0.87, 19.515], [0.521, 7.647, 18.836], [1.953, 5.082, 14.69]]}, "structure_after_r2SCAN": {"cell_angstrom": [10.5, 10.5, 30.0], "elements": "Si Si O O Si O Si O Si Si O O O O O O Si O O Si O O Si O O O O O Si O O O O Si O O Si Si O O Si O Si Si O O Si Si O O O O O O Si O O O O O O O Si O O Si O Si Si O O Si O O O Hf Hf O Hf Hf O Hf Hf O O O O O O Hf O O O O O O O O O Hf Hf O O O Hf Hf O O O Hf O O O O Hf O Hf O O Hf Hf O Hf Hf Hf Hf O O O O O Hf O Hf O O O O O Hf O O O Hf O O O La La La La La O Lu O O Lu O La O O O O O", "tags": "10101111000111100010000110110000000110011110001110101001110001100001000111221222111212212211122122212112111212222121112212112121112222112121112211111111111111111111", "positions_angstrom": [[1.208, 2.112, 12.646], [3.743, 7.962, 6.453], [1.073, 3.176, 15.557], [6.683, 7.696, 8.348], [0.872, 4.315, 14.352], [1.315, 7.858, 9.776], [9.801, 7.617, 12.322], [2.722, 5.632, 9.499], [7.82, 4.75, 7.506], [2.595, 2.684, 7.783], [5.491, 1.182, 6.62], [6.294, 0.512, 13.424], [6.156, 6.08, 13.33], [7.203, 3.07, 14.359], [9.802, 8.63, 13.581], [7.615, 5.301, 9.025], [2.109, 6.927, 8.763], [10.08, 1.79, 8.619], [6.289, 6.802, 10.776], [6.416, 6.373, 9.233], [4.412, 10.348, 8.582], [3.906, 3.559, 8.102], [4.159, 0.345, 7.045], [2.316, 9.539, 16.752], [8.493, 6.606, 12.365], [9.396, 4.462, 7.343], [5.336, 2.789, 12.61], [4.155, 1.396, 10.687], [6.806, 7.455, 6.737], [1.114, 6.364, 7.631], [6.284, 1.548, 9.116], [2.072, 2.208, 9.219], [2.573, 7.153, 5.601], [4.028, 4.717, 9.223], [5.128, 5.672, 8.57], [0.547, 1.586, 11.235], [10.469, 8.756, 9.626], [6.64, 1.864, 7.551], [7.368, 5.939, 6.481], [2.722, 2.646, 12.357], [5.705, 9.774, 12.468], [1.182, 0.897, 13.72], [6.45, 7.127, 16.556], [9.496, 8.738, 6.808], [3.752, 9.564, 6.153], [1.523, 3.654, 7.109], [5.984, 2.117, 13.948], [0.742, 1.343, 9.66], [4.354, 4.048, 10.645], [0.493, 5.216, 5.413], [0.76, 7.024, 12.263], [6.892, 3.44, 7.274], [4.249, 9.257, 12.886], [9.544, 8.254, 8.37], [1.056, 6.641, 6.039], [9.608, 8.612, 10.971], [0.698, 10.218, 9.513], [5.893, 10.06, 10.866], [3.296, 7.754, 8.018], [2.926, 1.389, 6.892], [8.011, 1.134, 7.153], [6.803, 8.573, 12.747], [4.122, 2.746, 11.581], [10.473, 7.84, 5.856], [5.292, 7.533, 6.121], [9.605, 1.288, 7.125], [10.063, 10.273, 6.743], [5.208, 0.56, 9.81], [0.107, 3.94, 6.405], [7.954, 8.522, 6.266], [10.096, 2.412, 6.017], [6.903, 6.992, 12.265], [8.821, 3.51, 18.901], [9.466, 1.98, 16.744], [2.413, 3.857, 22.456], [9.132, 0.356, 23.837], [7.64, 1.858, 17.856], [5.131, 7.362, 22.262], [3.886, 0.358, 23.847], [6.547, 2.108, 22.737], [10.048, 5.123, 14.9], [2.167, 9.225, 18.669], [4.924, 3.823, 20.088], [10.383, 3.86, 22.251], [3.782, 2.19, 20.448], [10.382, 0.359, 22.255], [5.182, 2.112, 24.213], [5.944, 9.128, 20.547], [5.132, 0.362, 22.259], [1.299, 5.608, 22.737], [0.804, 3.257, 18.513], [1.149, 5.551, 20.49], [5.84, 0.951, 18.365], [10.381, 7.36, 22.252], [2.412, 7.36, 22.457], [7.925, 7.341, 15.878], [10.43, 2.111, 24.211], [7.99, 9.109, 24.261], [7.989, 5.604, 24.266], [2.34, 2.008, 19.025], [6.547, 9.108, 22.739], [3.631, 7.818, 19.009], [10.074, 9.581, 16.118], [2.739, 2.109, 24.272], [10.313, 7.403, 20.163], [10.063, 0.157, 20.146], [6.448, 5.542, 20.515], [2.74, 9.109, 24.272], [9.127, 8.9, 19.995], [3.884, 7.358, 23.849], [7.661, 0.358, 22.446], [5.132, 3.866, 22.262], [2.412, 0.358, 22.459], [3.506, 0.11, 19.161], [1.299, 2.108, 22.741], [6.308, 2.2, 20.696], [10.111, 3.918, 16.918], [6.476, 6.945, 18.217], [10.431, 9.105, 24.212], [9.136, 7.355, 23.838], [10.376, 3.957, 20.13], [7.988, 2.106, 24.26], [5.204, 0.561, 20.182], [5.268, 7.268, 20.041], [1.298, 9.108, 22.74], [2.536, 5.934, 18.591], [7.662, 3.858, 22.447], [1.156, 9.119, 20.618], [0.854, 2.093, 20.658], [0.856, 0.406, 18.584], [7.658, 7.356, 22.453], [3.884, 3.858, 23.848], [10.43, 5.606, 24.208], [9.135, 3.856, 23.836], [9.151, 5.792, 19.847], [2.778, 1.713, 17.051], [5.181, 5.609, 24.223], [2.193, 8.102, 14.486], [2.738, 5.609, 24.268], [7.561, 5.127, 18.727], [3.973, 5.664, 20.159], [8.267, 4.816, 16.832], [5.183, 9.111, 24.218], [6.544, 5.606, 22.744], [7.095, 0.686, 16.269], [3.322, 3.885, 18.572], [0.411, 3.463, 13.048], [4.654, 0.117, 16.581], [3.493, 3.744, 16.162], [8.108, 9.618, 15.023], [1.786, 9.188, 12.702], [0.512, 7.49, 15.933], [4.824, 2.023, 15.08], [7.681, 5.112, 14.741], [3.319, 6.125, 16.805], [5.524, 8.371, 16.042], [0.807, 0.794, 16.235], [0.839, 5.427, 17.376], [4.058, 6.874, 14.595], [5.878, 5.73, 15.913], [6.205, 3.668, 18.459], [8.521, 0.918, 19.292], [0.984, 7.553, 18.505], [2.301, 5.064, 14.351]]}, "run_times": ["melt and quench of 2 cells with the learned potential PET-MAD, 64 runs (164 atoms): 2,238 to 6,788 s each on 4 vCPUs (AMD EPYC, Intel Xeon).", "r²SCAN relaxation, 128 runs (164 atoms): 142 to 1,430 s each on 16 vCPUs (AMD EPYC, Intel Xeon).", "HSE06 single point, 4 runs (164 atoms): 454 to 847 s each on 16 vCPUs (AMD EPYC, Intel Xeon)."]}